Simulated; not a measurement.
{"formula": "Ag3AlSe3", "space_group": "P2_1/c", "property": "refractive index and optical absorption", "method": {"name": "r²SCAN+rVV10 by independent particles, moved to HSE06's gap, without excitons, local fields, phonons or spin–orbit coupling", "program": "dft", "known_error": "In our tests on 54 crystals with direct gaps over 1.2 eV, it missed the refractive index measured below the gap by 3% on average, while Abbe numbers were about a quarter too high, and absorption near the edge was often only half the measured."}, "notes": ["The onsets share the error of HSE06's gap. In our tests on 80 compounds of Cu or Ag, HSE06 missed the measured gap by 0.35 eV on average, and was usually too narrow.", "The remaining notes are on the crystal's structure and ground state.", "r²SCAN+rVV10 puts Cu's and Ag's filled d levels too high, so such a compound's gap is typically 0.6 to 1.1 eV too narrow, and can close."], "caution": "Some of these results are doubtful; see the notes after them.", "values": {"refractive_index_at_long_wavelengths": 2.74, "electronic_permittivity": 7.5, "refractive_index_at_589_nm": 3.13, "refractive_index_at_589_nm_by_polarisation": {"at 57° from a": 2.98, "along b": 3.2, "at 12° from c": 3.2}, "birefringence_at_long_wavelengths": 0.184, "birefringence_at_589_nm": 0.227, "abbe_number": null, "onset_of_direct_absorption_at_1_per_μm_eV": 2.08, "onset_above_band_gap_eV": 0.33, "onset_of_direct_absorption_at_10_per_μm_eV": 2.65, "direct_absorption_at_589_nm_per_μm": 1.1, "efficiency_of_an_ideal_solar_cell_0.5_μm_thick_by_direct_absorption_percent": 17.3}, "structure": {"cell": {"a": 6.989, "b": 13.207, "c": 9.906, "beta": 135.26}, "sites": [["Ag", "4e", 0.0217, 0.1722, 0.2798], ["Ag", "4e", 0.1247, 0.1515, 0.0421], ["Ag", "4e", 0.4404, 0.7154, 0.8464], ["Al", "4e", 0.0275, 0.074, 0.6431], ["Se", "4e", 0.1889, 0.5441, 0.7583], ["Se", "4e", 0.2818, 0.5767, 0.2031], ["Se", "4e", 0.3448, 0.2125, 0.8028]], "relaxed_in": "r²SCAN+rVV10", "starting_structure": "a calculated one from the Alexandria database"}, "ground_state": {"method": "r²SCAN+rVV10", "program": "dft", "energy_above_hull_meV_per_atom": 34, "magnetic_order": "none"}, "notes_on_the_results": {"notes": ["Every transition is moved up by 0.48 eV, which makes the least direct gap 1.96 eV, as in HSE06. The band gap in HSE06 is 1.75 eV, and without phonons nothing is absorbed between the two.", "The transition across r²SCAN+rVV10's least direct gap, at Γ, is allowed: its Kane energy 2|p|²/m is 1.52 eV, as a mean over polarisations.", "Some polarisation reaches 1 per μm at 1.98 eV, and at 2.33 eV all of them do, a spread of 0.35 eV. The first polarisation lies nearly perpendicular to the bc plane and the last along b, 90° apart.", "Up to 9 eV, the mean ε₂, smoothed by 0.1 eV, has a peak of 8.8 at 4.1 eV.", "Light of 589 nm lies above the direct gap, so the index there is the real part of a complex one, which we haven't tested and which can change fast with the wavelength. The mean index rises by 0.3880 from 656 to 486 nm, for an Abbe number of 5.5, which doesn't count, since the crystal absorbs at or near those wavelengths.", "Sunlight (AM1.5G) offers 21.0 mA/cm² above the band gap of 1.75 eV, of which a film 500 nm thick on a mirror, with no reflection at its front, absorbs 13.0 by direct transitions. With only the radiative loss of a perfect absorber with that gap, a film's efficiency would be 17.3%.", "The remaining notes are on the crystal's structure and ground state.", "The crystal's relaxation moved far from the starting structure."]}, "run_times": {"this_property": ["HSE06 single point with band energies (28 atoms, 24 k-points, bands at 5 k-points): 70 s on 32 vCPUs (Intel Xeon).", "r²SCAN+rVV10 single point with independent-particle optics (28 atoms, 36 k-points, 18-point k-mesh for the optics, 335 bands, k·p interpolation between the k-points): 53 s on 16 vCPUs (AMD EPYC).", "r²SCAN+rVV10 single point with independent-particle optics (28 atoms, 36 k-points, 1 k-point for the optics, 41 empty bands): 41 s on 16 vCPUs (Intel Xeon).", "Together these used 62 vCPU-minutes."]}}